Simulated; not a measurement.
{"formula": "MgZrZn2", "space_group": "P4/mmm", "property": "plasma frequency and Fermi velocity", "method": {"name": "r²SCAN", "program": "The DFT code and BoltzTraP2 26.3.1", "known_error": "In our tests on 28 metals, its plasma frequencies missed the measured ones by 13% in the median and were mostly too high, most of all in the magnets Fe and FeSn, at 1.7 and 2.6 times the measured."}, "notes": ["BoltzTraP2 interpolated the bands from 660 irreducible k-points. The sums over the Fermi surface are at 300 K, without spin–orbit coupling. The plasma frequency is Drude's, unscreened. All electrons are taken to have one mean free path λ, which isn't calculated. Correlations that make electrons heavier are left out."], "caution": "The crystal's structure or ground state is in some doubt; see the notes after the results.", "values": {"plasma_frequency_eV": 5.08, "rms_fermi_velocity_1e5_m_per_s": 5.97, "resistivity_times_mean_free_path_1e-16_ohm_m2": 12.1, "lowest_plasma_frequency_eV": 4.64, "highest_plasma_frequency_eV": 5.29, "resistivity_times_mean_free_path_along_best_axis_1e-16_ohm_m2": 11.1, "resistivity_times_mean_free_path_along_worst_axis_1e-16_ohm_m2": 14.8}, "structure": {"cell": {"a": 3.127, "c": 7.242}, "sites": [["Mg", "1a", 0, 0, 0], ["Zr", "1b", 0, 0, 0.5], ["Zn", "2h", 0.5, 0.5, 0.2396]], "relaxed_in": "r²SCAN", "starting_structure": "a calculated one from the Alexandria database"}, "ground_state": {"method": "r²SCAN", "program": "dft", "energy_above_hull_meV_per_atom": 62, "magnetic_order": "none"}, "notes_on_the_results": {"notes": ["The plasma frequency is 5.29 eV in the ab plane and 4.64 along c, with a root mean square of 5.08. On their own k-mesh, these sums have 0.49 states per eV and atom at the Fermi level.", "The resistivity times λ is 11.1 × 10⁻¹⁶ Ω m² in the ab plane and 14.8 along c, with a harmonic mean of 12.1.", "The remaining notes are on the crystal's structure and ground state.", "Another structure of this formula, one from Alexandria in space group P4/mmm too but with its atoms arranged differently, lies 25 meV per atom below the crystal."]}, "run_times": {"this_property": ["r²SCAN single point with band energies, 5 runs (4 atoms, 600 k-points): from 7 s (bands at 115 k-points) to 11 s (bands at 320 k-points) on 4 vCPUs (AMD EPYC), summing to 45 s.", "BoltzTraP2, band interpolation and Boltzmann transport, 3 runs (4 atoms, 3 bands): from 9 s (115 irreducible k-points) to 10 s (660 irreducible k-points) on 4 vCPUs (AMD EPYC), summing to 29 s.", "Together these used 4.9 vCPU-minutes."]}}